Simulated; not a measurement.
{"formula": "SrTa2S6", "space_group": "C2/m", "property": "relaxed structure and formation energy", "method": {"name": "r²SCAN+rVV10", "program": "dft"}, "notes": ["A learned potential took the relaxation's first steps, and DFT finished it. No distortion of lower symmetry was looked for, except any that an order of spins or orbitals brings, so the crystal may be unstable against one.", "The values with spin–orbit coupling rest on a further run, with no atom moved. All the others leave it out.", "The hull is built from a list of measured and predicted phases of these elements, in the same method. Most of those were relaxed by a learned potential and then loosely by DFT, which in a few left the potential's cell as it was.", "In our tests the cohesive energies of 22 transition metals missed by 0.4 eV per atom on average, and a compound carries its elements' errors in proportion.", "A label such as S1 counts that element's sites, in the structure's order.", "Our list of phases has no other structure of this formula, so none was compared.", "The gap in r²SCAN+rVV10 is typically 20 to 30% too narrow, by our tests."], "structure": {"cell": {"a": 11.876, "b": 4.669, "c": 9.033, "beta": 114.69}, "sites": [["Sr", "2a", 0, 0, 0], ["Ta", "4i", 0.1775, 0, 0.6224], ["S", "4i", 0.0078, 0, 0.68], ["S", "4i", 0.3066, 0, 0.4485], ["S", "4i", 0.3261, 0, 0.8805]], "relaxed_in": "r²SCAN+rVV10", "before_relaxation": {"source": "a calculated one from the Alexandria database", "space_group": "C2/m", "cell": {"a": 12.058, "b": 4.699, "c": 9.187, "beta": 115.18}, "sites": [["Sr", "2a", 0, 0, 0], ["Ta", "4i", 0.1766, 0, 0.6193], ["S", "4i", 0.01, 0, 0.6797], ["S", "4i", 0.305, 0, 0.4495], ["S", "4i", 0.3278, 0, 0.8748]]}}, "values": {"formation_energy_eV_per_atom": -1.302, "energy_above_hull_meV_per_atom": 101, "cohesive_energy_eV_per_atom": 5.42, "band_gap_eV": 1.46, "gap_is_direct": false, "least_direct_gap_eV": 1.63, "density_g_per_cm3": 4.68, "volume_Å3_per_atom": 25.28, "magnetic_order": "none", "formation_energy_with_spin_orbit_eV_per_atom": -1.299, "band_gap_with_spin_orbit_eV": 1.46, "least_direct_gap_with_spin_orbit_eV": 1.62, "dimensions_of_bonding": 3, "is_polar": false, "nearest_neighbours_Å": {"Ta–S": 2.26, "Sr–S": 2.93}, "neighbours": {"Sr": "6 S (2 at 2.93 and 4 at 3.00 Å) [SrS₆ octahedron, angles 78 to 102°]", "Ta": "6 S at 2.26 to 2.70 Å [TaS₆ octahedron, uneven bonds, angles 73 to 103°]", "S1": "2 Ta at 2.28 and 2.70 Å and 1 Sr at 2.93 Å", "S2": "3 Ta (2 at 2.45 and 1 at 2.61 Å)", "S3": "1 Ta at 2.26 Å and 2 Sr at 3.00 Å"}, "shortest_distances_of_other_pairs_Å": {"Ta–Ta": 3.86}, "lowest_mixture_of_other_formulas": [{"formula": "Sr17Ta10S42", "space_group": "P1", "share_of_atoms": 0.451, "formation_energy_eV_per_atom": -1.81, "structure_is_from": "the Materials Project"}, {"formula": "TaS3", "space_group": "P2_1/m", "share_of_atoms": 0.314, "formation_energy_eV_per_atom": -0.964, "structure_is_from": "the Materials Project"}, {"formula": "TaS2", "space_group": "P6_3/mmc", "share_of_atoms": 0.235, "formation_energy_eV_per_atom": -1.209, "structure_is_from": "the Materials Project"}], "energy_above_that_mixture_meV_per_atom": 101}, "notes_on_the_results": {"notes": ["Through its 6 S, Sr shares edges with 2 Sr, and corners with 8 Ta. Through its 6 S, Ta shares edges with 3 Ta, and corners with 4 Sr and 2 Ta (Ta–S–Ta 145°).", "The formation energy is relative to fcc Sr (ferromagnetic in r²SCAN+rVV10, unlike the real metal; the moments lower that metal by about 8 meV per Sr atom), bcc Ta and orthorhombic S₈.", "No moments survive from a start with parallel spins.", "The band gap is indirect, from Γ to the zone-boundary point k = (1, 0, 0). The least direct gap lies at Γ. Here k is in the reciprocal axes of the conventional cell."], "on_the_method": {"known_error": "On compounds with a large volume per atom in our tests, it missed measured formation enthalpies by 0.06 eV per atom and volumes by 1.7% on average. Its competing phases and elements may have used any of our builds. Put on one zero, their energies agreed within 0.13 meV per atom in nine of ten, but about one magnetic run in fifty ended in another state."}}, "run_times": {"relaxation_and_ground_state": ["The learned potential PET-MAD, first guess at the structure, which DFT may not use (9 atoms): 16 s on 4 vCPUs (AMD EPYC).", "r²SCAN+rVV10 single point, 2 runs (9 atoms): 7 s (30 k-points) and 15 s (50 k-points, spin-polarised) on 4 vCPUs (AMD EPYC).", "r²SCAN+rVV10 single point (9 atoms, 192 k-points): 7 s on 16 vCPUs (AMD EPYC).", "r²SCAN+rVV10 relaxation (9 atoms, 50 k-points, 6 steps): 9 s on 16 vCPUs (AMD EPYC).", "r²SCAN+rVV10 single point with band energies (9 atoms, 50 k-points, bands at 89 k-points): 8 s on 16 vCPUs (AMD EPYC).", "r²SCAN+rVV10 single point with band energies, 2 runs (9 atoms, 50 k-points): 9 s (bands at 10 k-points) and 10 s (bands at 11 k-points) on 4 vCPUs (AMD EPYC).", "r²SCAN+rVV10+SOC single point with band energies (9 atoms, 30 k-points, bands at 11 k-points): 7 s on 16 vCPUs (AMD EPYC).", "Together these used 12 vCPU-minutes."]}}